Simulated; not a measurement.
{"formula": "Cu3P11", "space_group": "Cm", "property": "electric field gradients and quadrupole couplings", "method": {"name": "r²SCAN", "program": "dft", "known_error": "In our tests on 74 crystals, 83 quadrupole couplings of various elements lay typically 10% from the measured ones, and within 25% four times in five, though small ones can be far off."}, "notes": ["The gradients are for atoms at rest. Vzz is the tensor's principal value of largest size. A coupling is the size of eQVzz/h, for the isotope's tabulated quadrupole moment Q (Stone, IAEA, INDC(NDS)-0833, 2021). A site's number counts its element's sites in the structure's order."], "caution": "Some of these results are doubtful; see the notes after them.", "structure": {"cell": {"a": 12.616, "b": 7.239, "c": 6.336, "beta": 119.44}, "sites": [["Cu", "2a", 0, 0, 0], ["Cu", "2a", 0.2878, 0, 0.5656], ["Cu", "2a", 0.5789, 0, 0.3892], ["P", "2a", 0.0808, 0, 0.4247], ["P", "2a", 0.4724, 0, 0.9547], ["P", "2a", 0.7988, 0, 0.6075], ["P", "4b", 0.018, 0.2535, 0.5199], ["P", "4b", 0.0679, 0.2624, 0.9092], ["P", "4b", 0.2573, 0.3433, 0.0419], ["P", "4b", 0.3245, 0.2651, 0.4191]], "relaxed_in": "r²SCAN", "starting_structure": "a calculated one from the Open Quantum Materials Database"}, "values": {"sites": {"Cu1": {"Vzz_1e21_V_per_m2": -2.04, "asymmetry": 0.83, "Vzz_axis": "towards a neighbouring P", "isotope": "63Cu", "quadrupole_coupling_size_MHz": 10.9, "highest_NQR_line_MHz": 6.03}, "Cu2": {"Vzz_1e21_V_per_m2": -2.16, "asymmetry": 0.32, "Vzz_axis": "towards a neighbouring P", "isotope": "63Cu", "quadrupole_coupling_size_MHz": 11.5, "highest_NQR_line_MHz": 5.85}, "Cu3": {"Vzz_1e21_V_per_m2": 0.39, "asymmetry": 0.98, "isotope": "63Cu", "quadrupole_coupling_size_MHz": 2.05, "highest_NQR_line_MHz": 1.18}, "P1": {"Vzz_1e21_V_per_m2": -9.61, "asymmetry": 0.8}, "P2": {"Vzz_1e21_V_per_m2": -9.38, "asymmetry": 0.97}, "P3": {"Vzz_1e21_V_per_m2": -8.48, "asymmetry": 0.95}, "P4": {"Vzz_1e21_V_per_m2": -7.32, "asymmetry": 0.09}, "P5": {"Vzz_1e21_V_per_m2": -8.35, "asymmetry": 0.06}, "P6": {"Vzz_1e21_V_per_m2": -9.5, "asymmetry": 0.38}, "P7": {"Vzz_1e21_V_per_m2": -8.17, "asymmetry": 0.05}}}, "ground_state": {"method": "r²SCAN", "program": "dft", "energy_above_hull_meV_per_atom": 22, "magnetic_order": "none"}, "notes_on_the_results": {"notes": ["By Löwdin's projections, Cu1's d orbitals hold 9.75 electrons, and dxy + dx²−y² − (dxz + dyz)/2 − dz² is 0.00, with z along the axis of Vzz; Cu2's d orbitals hold 9.74 electrons, and dxy + dx²−y² − (dxz + dyz)/2 − dz² is +0.01, with z along the axis of Vzz; Cu3's d orbitals hold 9.74 electrons, and dxy + dx²−y² − (dxz + dyz)/2 − dz² is −0.01, with z along the axis of Vzz. These counts move charge from anions to cations, so they compare only between sites with like neighbours, and to about 0.03 electron. A positive imbalance makes Vzz more positive, but uneven p orbitals, which aren't counted, often outweigh it.", "Where the asymmetry is near 1, Vzz's sign and axis say little.", "The remaining notes are on the crystal's structure and ground state.", "At its size, the gap in r²SCAN is typically 20 to 40% too narrow, by our tests, and can be under half the real one."]}, "run_times": {"this_property": ["r²SCAN single point with electric field gradients (14 atoms, 144 k-points): 30 s on 4 vCPUs (AMD EPYC).", "r²SCAN single point (14 atoms, 144 k-points): 38 s on 4 vCPUs (AMD EPYC).", "Together these used 4.5 vCPU-minutes."]}}